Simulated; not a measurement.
{"formula": "Mg(SCN)2·4H2O", "space_group": "P2_1/c", "property": "relaxed structure and formation energy", "method": {"name": "r²SCAN+rVV10", "program": "dft", "known_error": "On molecular and organic crystals with hydrogen in our tests, none with a Hubbard U, it put 14 formation energies 0.1 eV per atom below their measured enthalpies, and made volumes 5% too small, on average. Its competing phases and elements may have used any of our builds. Put on one zero, their energies agreed within 0.13 meV per atom in nine of ten, but about one magnetic run in fifty ended in another state."}, "notes": ["A learned potential took the relaxation's first steps, and DFT finished it. No distortion of lower symmetry was looked for, except any that an order of spins or orbitals brings, so the crystal may be unstable against one.", "The hull is built from a list of measured and predicted phases of these elements, in the same method. Most of those were relaxed by a learned potential and then loosely by DFT, which in a few left the potential's cell as it was.", "The formation energy leaves out zero-point energy, which matters with so much hydrogen.", "The cohesive energy is relative to free atoms, and not to free molecules.", "A label such as H1 counts that element's sites, in the structure's order.", "The formation energy is relative to N₂ molecules, H₂ molecules, hcp Mg, graphite, O₂ molecules and orthorhombic S₈.", "Our list of phases has no other structure of this formula, so none was compared.", "In a crystal of molecules, the gap in r²SCAN+rVV10 was typically 35 to 45% narrower than by G₀W₀ in our tests."], "structure": {"cell": {"a": 7.683, "b": 9.063, "c": 7.031, "beta": 112.07}, "sites": [["N", "4e", 0.1866, 0.176, 0.1071], ["H", "4e", 0.1168, 0.693, 0.825], ["H", "4e", 0.2058, 0.5385, 0.896], ["H", "4e", 0.243, 0.5611, 0.3266], ["H", "4e", 0.3198, 0.6273, 0.5429], ["Mg", "2a", 0, 0, 0], ["C", "4e", 0.2829, 0.2197, 0.6434], ["O", "4e", 0.1017, 0.5883, 0.7902], ["O", "4e", 0.2032, 0.619, 0.4213], ["S", "4e", 0.4169, 0.0736, 0.6876]], "relaxed_in": "r²SCAN+rVV10", "before_relaxation": {"source": "a measured one from the Crystallography Open Database", "space_group": "P2_1/c", "cell": {"a": 7.869, "b": 9.03, "c": 7.488, "beta": 113.63}, "sites": [["N", "4e", 0.1731, 0.1858, 0.1014], ["H", "4e", 0.1037, 0.6871, 0.8157], ["H", "4e", 0.2076, 0.5371, 0.8775], ["H", "4e", 0.2427, 0.5577, 0.3449], ["H", "4e", 0.3144, 0.6183, 0.5565], ["Mg", "2a", 0, 0, 0], ["C", "4e", 0.2684, 0.2117, 0.6368], ["O", "4e", 0.107, 0.5865, 0.7759], ["O", "4e", 0.2073, 0.6107, 0.4358], ["S", "4e", 0.4026, 0.0649, 0.6819]]}}, "values": {"formation_energy_eV_per_atom": -0.829, "energy_above_hull_meV_per_atom": 115, "cohesive_energy_eV_per_atom": 4.15, "band_gap_eV": 4.59, "gap_is_direct": true, "least_direct_gap_eV": 4.59, "density_g_per_cm3": 1.56, "volume_Å3_per_atom": 11.94, "magnetic_order": "none", "dimensions_of_bonding": 0, "is_polar": false, "nearest_neighbours_Å": {"H–O": 0.97, "N–C": 1.17, "C–S": 1.63, "Mg–O": 2.05}, "neighbours": {"N": "1 C at 1.17 Å and 1 Mg at 2.09 Å", "H1": "1 O at 0.98 Å, facing 1 O at 1.86 Å (O–H···O 167°)", "H2 and H3": "1 O at 0.97 to 0.98 Å, facing 1 S at 2.28 to 2.32 Å (O–H···S 163 to 168°)", "H4": "1 O at 0.98 Å, facing 1 S at 2.24 Å (O–H···S 163°)", "Mg": "4 O (2 at 2.05 and 2 at 2.13 Å) and 2 N at 2.09 Å [MgO₄N₂ octahedron]", "C": "1 N at 1.17 Å and 1 S at 1.63 Å (N–C–S 178°)", "O1 and O2": "2 H at 0.97 to 0.98 Å (103 to 106° apart) and 1 Mg at 2.05 to 2.13 Å", "S": "1 C at 1.63 Å"}, "lowest_mixture_of_other_formulas": [{"formula": "(NH4)2S", "space_group": "Fm-3m", "share_of_atoms": 0.289, "formation_energy_eV_per_atom": -0.377, "structure_is_from": "OQMD"}, {"formula": "MgCO3", "space_group": "R-3c", "share_of_atoms": 0.263, "formation_energy_eV_per_atom": -2.26, "structure_is_from": "the Materials Project"}, {"formula": "(NH4)2S5", "space_group": "P2_1/c", "share_of_atoms": 0.197, "formation_energy_eV_per_atom": -0.3, "structure_is_from": "the Materials Project"}, {"formula": "(NH4)2SO4", "space_group": "Pna2_1", "share_of_atoms": 0.197, "formation_energy_eV_per_atom": -0.92, "structure_is_from": "the Materials Project"}, {"formula": "C", "share_of_atoms": 0.053}], "energy_above_that_mixture_meV_per_atom": 115}, "measured": ["Measured at an unlisted temperature: a = 7.869 Å, b = 9.030 Å, c = 7.488 Å and β = 113.63° (Mereiter and Preisinger, Acta Crystallographica B 38, 1263, 1982; COD 2107104). The relaxed volume is 6.9% smaller. In the measured cell, the relaxed fractional coordinates put every atom within 0.15 Å of its measured place.", "Measured: volume 12.83 Å³/atom (diffraction)."], "notes_on_the_results": {"notes": ["Its volume ends 7% smaller and its cell's c ends 6% shorter than in the measured structure from which it began. The calculation leaves out thermal and zero-point expansion.", "The strongest bonds, judged by their lengths, form separate MgC₂O₄N₂H₈S₂ groups, and the shortest contact between those is H–O at 1.86 Å. Between atoms other than H it is O–O at 2.82 Å.", "The relaxed crystal is itself among the listed phases, one from the Materials Project, and the Materials Project or the COD lists a sample in its space group.", "No moments survive from a start with parallel spins.", "The band gap is direct, at Γ."]}, "run_times": {"relaxation_and_ground_state": ["The learned potential PET-MAD, first guess at the structure, which DFT may not use (38 atoms): 23 s on 4 vCPUs (AMD EPYC).", "r²SCAN+rVV10 single point (38 atoms, 20 k-points, spin-polarised): 25 s on 4 vCPUs (Intel Xeon Platinum 8488C).", "r²SCAN+rVV10 relaxation, 2 runs (38 atoms): 22 s (90 k-points, 2 steps) and 23 s (20 k-points, 8 steps) on 16 vCPUs (Intel Xeon).", "r²SCAN+rVV10 single point with band energies (38 atoms, 24 k-points, bands at 70 k-points): 3 s on one H100 GPU.", "r²SCAN+rVV10 single point with band energies (38 atoms, 24 k-points, bands at 5 k-points): 10 s on 4 vCPUs (Intel Xeon 6975P-C).", "Together these used 16 vCPU-minutes and 3 s of an H100."]}}